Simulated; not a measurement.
{"formula": "NiSO4", "space_group": "Cmcm", "property": "relaxed structure and ground state", "method": {"name": "PBE", "program": "dft", "in_general": "The crystal is relaxed with density functional theory in a plane-wave PAW code, using PBE, a GGA functional, with spin. DFT starts from a learned potential's guess (PET-MAD or PET-OMat) where that lies near the starting structure, and from the starting structure too where the guess goes far. A few collinear magnetic orders are tried wherever a moment survives, and the relaxation keeps the starting symmetry unless such an order lowers it. All this is at 0 K, for perfectly ordered crystals, without zero-point energy, spin–orbit coupling, a Hubbard U or long-range dispersion forces."}, "structure": {"cell": {"a": 5.201, "b": 7.971, "c": 6.438}, "sites": [["Ni", "4a", 0, 0, 0], ["S", "4c", 0, 0.348, 0.25], ["O", "8f", 0, 0.2488, 0.0575], ["O", "8g", 0.2372, 0.4614, 0.25]], "relaxed_in": "PBE", "starting_structure": "a measured one from the Crystallography Open Database", "before_relaxation": {"space_group": "Cmcm", "cell": {"a": 5.155, "b": 7.842, "c": 6.338}, "sites": [["Ni", "4a", 0, 0, 0], ["S", "4c", 0, 0.36, 0.25], ["O", "8f", 0, 0.25, 0.05], ["O", "8g", 0.25, 0.48, 0.25]]}}, "values": {"volume_Å3_per_atom": 11.12, "density_g_per_cm3": 3.85, "formation_energy_eV_per_atom": -1.094, "band_gap_eV": 1.22, "least_direct_gap_eV": 1.39, "magnetic_order": "antiferromagnetic", "net_spin_moment_μB_per_formula_unit": 0.0, "largest_atomic_spin_moment_μB": 1.58}, "measured": ["Measured at an unlisted temperature: a = 5.155 Å, b = 7.842 Å and c = 6.338 Å (Dimaras, Acta Crystallographica 10, 313, 1957; COD 2310561). The relaxed volume is 4.2% larger. In the measured cell, the relaxed fractional coordinates put every atom within 0.16 Å of its measured place. One S atom's 4 nearest O in the measured crystal lie at a mean of 1.56 Å, and in the relaxed one the same atoms lie at a mean of 1.50 Å. Either the calculation or the measurement may be at fault, since published coordinates are often much less sure than the cell."], "notes_on_the_results": {"notes": ["Relaxed NiSO₄: space group Cmcm, 12 atoms in the primitive cell, 11.12 Å³ per atom, 3.85 g/cm³", "Neighbours: Ni has 6 O (2 at 2.02 and 4 at 2.13 Å) [NiO₆ octahedron, angles 80 to 100°]. S has 4 O (2 at 1.47 and 2 at 1.53 Å). O1 has 1 S at 1.47 Å and 1 Ni at 2.02 Å (S–O–Ni 133°). O2 has 1 S at 1.53 Å and 2 Ni at 2.13 Å. The shortest Ni–Ni distance is 3.22 Å.", "DFT ends in this structure both from the starting structure and from a learned potential's guess.", "Formation energy: −1.094 eV per atom, from ferromagnetic fcc Ni (space group Fm-3m), orthorhombic S₈ (space group Fddd) and O₂ molecules.", "Magnetism: antiferromagnetic, with no net moment. Spins are opposed in all of the Ni–Ni pairs at 3.22 Å. The spins form alternating (001) layers, 3.2 Å apart. The moments within atomic spheres, whose radii are about 0.4 of each atom's shortest bond and so grow with it, are Ni ±1.58 μB.", "This is the lowest state found from ten collinear starts. On the structure relaxed from parallel spins, rougher runs with fewer k-points give the states these energies in meV per Ni, by the share of Ni–Ni pairs that are opposed: this order (all at 3.21 Å and none at 4.76 Å), −32; none at 3.21 Å and all at 4.76 Å, −32; all at 3.21 Å and half at 4.76 Å, −28; half at 3.21 Å and half at 4.76 Å, −26; parallel, 0. With each relaxed and with the full k-points, this state lies 33 meV per Ni below parallel spins. The list leaves out further states, from −24 up.", "Band gap (PBE): 1.22 eV, indirect, from the zone-boundary point k = (0, 1, 0) to the zone-boundary point k = (0.5, 0.5, 0.5). The least direct gap is 1.39 eV, at the zone-boundary point k = (0.5, 0.5, 0.5). Here k is in the reciprocal axes of the conventional cell."]}, "run_times": {"this_calculation": ["PBE single point, 19 runs: from 6 s (12 atoms, 96 k-points, light settings) to 24 s (24 atoms, 50 k-points, spin-polarised, light settings) on 4 vCPUs (Intel Xeon), summing to 4.3 min.", "PBE single point (12 atoms, 320 k-points, spin-polarised): 5 s on 16 vCPUs (AMD EPYC).", "PBE relaxation (12 atoms, 144 k-points, spin-polarised, 7 steps): 7 s on 16 vCPUs (AMD EPYC).", "PBE relaxation, 2 runs (12 atoms, 72 k-points, spin-polarised, 6 steps): 12 to 13 s each on 4 vCPUs (Intel Xeon).", "PBE single point with band energies, 2 runs (12 atoms, 320 k-points, spin-polarised): 13 s (bands at 12 k-points) and 18 s (bands at 113 k-points) on 16 vCPUs.", "Together these used 30 vCPU-minutes."]}}